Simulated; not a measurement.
{"formula": "CaMg2(SO4)3", "space_group": "P6_3/m", "property": "relaxed structure and formation energy", "method": {"name": "r²SCAN", "program": "dft", "known_error": "On oxides and halides in our tests, it missed measured formation enthalpies by 0.07 eV per atom and volumes by 1% on average. Its competing phases and elements may have used any of our builds. Put on one zero, their energies agreed within 0.13 meV per atom in nine of ten, but about one magnetic run in fifty ended in another state."}, "notes": ["A learned potential took the relaxation's first steps, and DFT finished it. No distortion of lower symmetry was looked for, except any that an order of spins or orbitals brings, so the crystal may be unstable against one.", "The hull is built from a list of measured and predicted phases of these elements, in the same method. Most of those were relaxed by a learned potential and then loosely by DFT, which in a few left the potential's cell as it was.", "A label such as O1 counts that element's sites, in the structure's order.", "Through its 6 O, Ca shares faces with 2 Ca, and corners with 6 S. Through its 6 O, Mg shares a face with 1 Mg, and corners with 6 S. Through its 4 O, S shares corners with 2 Ca and 4 Mg.", "Our list of phases has no other structure of this formula, so none was compared.", "The gap in r²SCAN is typically 20 to 30% too narrow, by our tests."], "values": {"formation_energy_eV_per_atom": -2.206, "energy_above_hull_meV_per_atom": 6, "cohesive_energy_eV_per_atom": 4.9, "band_gap_eV": 6.62, "gap_is_direct": false, "least_direct_gap_eV": 6.72, "density_g_per_cm3": 2.83, "volume_Å3_per_atom": 12.3, "magnetic_order": "none", "dimensions_of_bonding": 3, "is_polar": false, "nearest_neighbours_Å": {"S–O": 1.47, "Mg–O": 2.02, "Ca–O": 2.4}, "neighbours": {"Ca": "6 O at 2.40 Å", "Mg": "6 O (3 at 2.02 and 3 at 2.14 Å) [MgO₆ octahedron, angles 77 to 98°]", "S": "4 O (2 at 1.47, 1 at 1.48 and 1 at 1.49 Å)", "O1": "1 S at 1.48 Å and 2 Ca at 2.40 Å", "O2": "1 S at 1.49 Å and 2 Mg at 2.14 Å", "O3": "1 S at 1.47 Å and 1 Mg at 2.02 Å"}, "shortest_distances_of_other_pairs_Å": {"Mg–Mg": 2.98, "Ca–Ca": 3.69}, "lowest_mixture_of_other_formulas": [{"formula": "MgSO4", "space_group": "Cmcm", "share_of_atoms": 0.667, "formation_energy_eV_per_atom": -2.123, "structure_is_from": "the Materials Project"}, {"formula": "CaSO4", "space_group": "Cmcm", "share_of_atoms": 0.333, "formation_energy_eV_per_atom": -2.392, "structure_is_from": "the Materials Project"}], "energy_above_that_mixture_meV_per_atom": 6}, "structure": {"cell": {"a": 8.323, "c": 7.381}, "sites": [["Ca", "2b", 0, 0, 0], ["Mg", "4f", "1/3", "2/3", 0.0484], ["S", "6h", 0.3624, 0.033, 0.25], ["O", "6h", 0.0441, 0.203, 0.25], ["O", "6h", 0.1254, 0.5235, 0.25], ["O", "12i", 0.1442, 0.7052, 0.5854]], "relaxed_in": "r²SCAN", "before_relaxation": {"source": "a calculated one from the Materials Project", "space_group": "P6_3/m", "cell": {"a": 8.47, "c": 7.447}, "sites": [["Ca", "2b", 0, 0, 0], ["Mg", "4f", "1/3", "2/3", 0.0472], ["S", "6h", 0.3634, 0.0335, 0.25], ["O", "6h", 0.0367, 0.1994, 0.25], ["O", "6h", 0.1276, 0.5198, 0.25], ["O", "12i", 0.1423, 0.7008, 0.5858]]}}, "notes_on_the_results": {"notes": ["The formation energy is relative to fcc Ca, hcp Mg, orthorhombic S₈ and O₂ molecules.", "The relaxed crystal is itself among the listed phases, one from the Materials Project, and the Materials Project or the COD lists a sample in its space group.", "No moments survive from a start with parallel spins.", "The band gap is indirect, from M to Γ. The least direct gap lies at Γ."]}, "run_times": {"relaxation_and_ground_state": ["r²SCAN single point (36 atoms, 3×3×3 k-mesh, spin-polarised): 21 s on 4 vCPUs (AMD EPYC).", "r²SCAN single point (36 atoms, 5×5×5 k-mesh): 8 s on 16 vCPUs (AMD EPYC).", "r²SCAN relaxation (36 atoms, 3×3×3 k-mesh, 5 steps): 11 s on 16 vCPUs (AMD EPYC).", "r²SCAN single point with band energies, 2 runs (36 atoms, 3×3×3 k-mesh): 8 s (bands at 24 k-points) and 16 s (bands at 48 k-points) on 16 vCPUs (AMD EPYC).", "Together these used 13 vCPU-minutes."]}}